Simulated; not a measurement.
{"formula": "Hf4SiN2", "space_group": "Cmcm", "property": "optical response and colour of a metal", "method": {"name": "r²SCAN", "program": "dft", "known_error": "In our tests on 21 metals, its reflectance near 633 nm missed the measured one by 4 percentage points in the median, but by 19 to 28 in copper, TiN and AuAl₂, and in an earlier test by 38 in VN."}, "notes": ["The spectrum is that of independent particles, without local fields or spin–orbit coupling. The free electrons' damping isn't calculated, but taken as 0.1 eV. The transitions between bands are smeared by 0.1 eV, and their lifetimes, which would smooth peaks and dips, are left out.", "A reflectance is a flat surface's at normal incidence, and the colour is that of its mirror reflection in daylight. They and ε are means over polarisations. The film is free-standing and has that mean ε, and the sunlight is AM1.5G. The sphere is far smaller than the wavelength, and a value for a range is a mean over photon energy.", "The lowest plasmon is taken as the first energy at which ε₁ rises through zero with an ε₂ under 2, or under 5 if that zero is sharp. The strongest peak of energy loss can lie far higher. Over 8 eV ε₁ often grazes zero, so the plasmon can be many eV wide, and another zero could have counted. Its energy hasn't been tested against measurement."], "values": {"unscreened_plasma_energy_of_free_electrons_eV": 2.89, "least_unscreened_plasma_energy_over_polarisations_eV": 2.16, "polarisation_of_plasmon_and_onset": "along a", "lowest_plasmon_eV": 18.74, "interband_onset_eV": null, "reflectance_percent": {"450 nm": 43, "550 nm": 51, "633 nm": 53, "650 nm": 53}, "permittivity_at_633_nm": {"ε1": 0.65, "ε2": 19}, "interband_ε2": {"0.5 eV": 53, "0.75 eV": 40, "1 eV": 39, "1.25 eV": 30, "1.5 eV": 23, "2 eV": 19, "3 eV": 11, "5 eV": 8.0}, "colour_CIELAB": {"L*": 76, "a*": -1, "b*": 8, "C*": 8}, "sunlight_absorbed_by_an_opaque_piece_percent": 46, "daylight_through_a_10_nm_film_percent": 27, "width_of_hyperbolic_range_eV": 0.0, "absorption_of_a_small_sphere_in_water_um2_per_um3": {"400 to 700 nm": 17, "700 to 1350 nm": 5.2}, "mean_interband_ε2_from_800_to_2500_nm": 36}, "structure": {"cell": {"a": 3.369, "b": 10.813, "c": 11.276}, "sites": [["Hf", "4a", 0, 0, 0], ["Hf", "4c", 0, 0.423, 0.25], ["Hf", "8f", 0, 0.27, 0.6099], ["Si", "4c", 0, 0.105, 0.25], ["N", "8f", 0, 0.3649, 0.0622]], "relaxed_in": "r²SCAN", "starting_structure": "a calculated one from the Alexandria database"}, "ground_state": {"method": "r²SCAN", "program": "dft", "energy_above_hull_meV_per_atom": 85, "magnetic_order": "none"}, "notes_on_the_results": {"notes": ["The free electrons' plasma energy is 2.89 eV (3.6 along a, 2.2 along b and 2.7 along c). The plasmon is given for light polarised along a, where the crystal conducts best. That polarisation's ε₁ first rises through zero at 0.81 eV, but with an ε₂ of 34 that is too damped to count as a plasmon. The lowest zero that is sharp, or has little loss, is the plasmon at 18.74 eV.", "For light polarised along a, the ε₂ of the transitions between bands is already over 1 at 0.3 eV, the lowest energy that is looked at, so no onset is given. A clear window, in which it stays under 1 just above the plasmon, is looked for only where the plasmon lies under 5 eV.", "At 633 nm, by axis, ε is −1.2 + 18i along a, 0.06 + 20i along b and 3.0 + 20i along c. Depending on the polarisation, it reflects 53% along a, 54% along b and 51% along c, a contrast of 2 points by the unrounded values.", "The absorption of a small sphere of it in water has no strong, clear peak between 0.5 and 5 eV, but rises to 51 μm² per μm³ by 5 eV. The sphere's plasmon needs ε₁ near −3.5 and a small ε₂.", "From 6.09 eV to 8 eV, the highest that is looked at, ε₁ is negative for one polarisation and positive for another, and that is the widest of several such stretches. But to count as hyperbolic it has to be larger in size than ε₂ in both, and no such range is 0.05 eV wide. Within that stretch it comes nearest at 7.16 eV, where ε is 1.0 + 6.1i along a, −1.0 + 6.1i along b and 0.09 + 6.4i along c."]}, "run_times": {"this_property": ["r²SCAN single point with independent-particle optics (14 atoms, 324 k-points, 223 bands, k·p interpolation between the k-points): 3.5 min on 4 vCPUs (AMD EPYC)."]}}